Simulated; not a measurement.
{"formula": "MgAl2O4", "space_group": "Fd-3m", "property": "a dopant's or impurity's charge states, levels and formation energy", "of": {"defect": "Sb on Al's site"}, "series": ["Guests on Al's site in MgAl2O4 (Fd-3m)", "Sb on Al's site in different crystals"], "results": {"r²SCAN": {"method": {"name": "r²SCAN supercell at one k-point, searched from several starting structures in PBEsol, corrected for its size, and set against HSE06's band edges, with the energies of the states that are stable or nearly so from a larger supercell of 182 atoms", "program": "VASP 6.6.1 for the supercells and the alignment of the band edges, and our DFT code for the host's permittivities, gap in HSE06 and competing phases, with our own scripts for the search, the relaxations and the size correction", "known_error": "As it's run here, against 16 measured levels of s and p elements on a site (12 in Si or Ge), this method was 0.09 eV off on average, or 7% of the gap (34% at worst), where guessing mid-gap is 31% off. That passed our mark. It gave no value for 2 more. The tests of the method as it's run here weren't blind: the calculation, and our rules for which values count, were refined after results on those cases had been seen, though nothing was fitted to them. Formation energies were checked only for 8 interstitial 3d metals in Si, and were 0.43 eV (16%) from measured ones on average, and mostly too low.", "formation_energies": "They are VASP's, all lowered by 0.01 eV, which is our DFT code's difference from it on single points at a charge of +2, each with its own elements. That is because VASP's PAW files here are lighter. At a charge of 0 the shifted energy still lies about 0.11 eV below our DFT code's."}, "values": {"host_band_gap_in_HSE06_eV": 7.18, "stable_charges": [2, 0, -2, -3, -4], "transition_levels": [{"charges": "+2/0", "above_valence_band_eV": 4.09, "below_conduction_band_eV": 3.09}, {"charges": "0/-2", "above_valence_band_eV": 6.23, "below_conduction_band_eV": 0.95}, {"charges": "-2/-3", "above_valence_band_eV": 6.91, "below_conduction_band_eV": 0.27}, {"charges": "-3/-4", "above_valence_band_eV": 7.03, "below_conduction_band_eV": 0.15}], "formation_energy_with_fermi_level_at_valence_band_top_eV": {"+2": -4.79, "+1": -0.56, "0": 3.4, "-1": 9.76, "-2": 15.86, "-3": 22.78, "-4": 29.81}, "formation_energy_with_fermi_level_in_mid_gap_eV": 2.4, "growth_for_these_energies": {"favours_the_defect": "most", "chemical_potentials_from_elements_at_0_K_eV": {"Sb": -0.42, "Al": -5.13}, "in_equilibrium_with": ["solid MgSb₂O₄ from the Materials Project"]}, "unpaired_electrons": {"+2": 0, "0": 0, "-2": 0, "-3": 1, "-4": 0}, "capture_of_a_carrier": {"charge_before": 0, "captures": "hole", "zero_phonon_line_eV": 3.96, "relaxation_energy_eV": 1.35, "mean_phonon_energy_meV": 69, "huang_rhys_factor": 19.5, "classical_barrier_to_nonradiative_capture_eV": 1.27, "emission_peak_if_radiative_eV": 2.61, "emission_width_at_300_K_eV": 0.77}}, "bader_charges": {"method": "Bader's partition of r²SCAN's density in our DFT code, on VASP's structures and spins, in units of e. They are usually much smaller than formal charges.", "by_the_cell's_charge": {"+2": {"guest": 3.1, "atom_that_it_replaces": 2.59, "nearest_neighbours": [{"element": "O", "count": 6, "mean_charge": -1.55, "in_the_perfect_crystal": -1.73}]}, "0": {"guest": 1.93, "atom_that_it_replaces": 2.59, "nearest_neighbours": [{"element": "O", "count": 6, "mean_charge": -1.63, "in_the_perfect_crystal": -1.73}]}, "−2": {"guest": 0.61, "atom_that_it_replaces": 2.59, "nearest_neighbours": [{"element": "O", "count": 4, "mean_charge": -1.65, "in_the_perfect_crystal": -1.73}]}, "−3": {"guest": -0.02, "atom_that_it_replaces": 2.59, "nearest_neighbours": [{"element": "O", "count": 6, "mean_charge": -1.71, "in_the_perfect_crystal": -1.73}]}, "−4": {"guest": -0.7, "atom_that_it_replaces": 2.59, "nearest_neighbours": [{"element": "O", "count": 4, "mean_charge": -1.72, "in_the_perfect_crystal": -1.73}]}}}, "second_code": {"method": "Our DFT code repeated the stable states in r²SCAN as single points on VASP's structures and spins, with its own PAW files and its own energies of the elements. It then searched each for a lower electronic state, with the spin free and the atoms held. The structures, the band edges, any change in a larger supercell and any hydrogen-like estimate are taken from the first calculation, so those aren't checked.", "levels_above_valence_band": {"(+2/0)": {"VASP_eV": 4.09, "dft_eV": 4.15, "difference_as_percent_of_the_gap": 0.8}, "(0/−2)": {"VASP_eV": 6.23, "dft_eV": 6.19, "difference_as_percent_of_the_gap": -0.6}, "(−2/−3)": {"VASP_eV": 6.91, "dft_eV": 6.85, "difference_as_percent_of_the_gap": -0.9}, "(−3/−4)": {"VASP_eV": 7.03, "dft_eV": 6.98, "difference_as_percent_of_the_gap": -0.7}}, "formation_energy_from_the_elements_in_mid_gap": {"VASP_eV": 7.11, "dft_eV": 7.1, "difference_as_percent": -0.1}, "search_by_charge": {"+2": "It found no state more than 0.05 eV lower.", "0": "It found no state more than 0.05 eV lower.", "−2": "It found no state more than 0.05 eV lower.", "−3": "It found no state more than 0.05 eV lower.", "−4": "It found no state more than 0.05 eV lower."}}, "g0w0": {"method": "Our DFT code ran G₀W₀ from r²SCAN, without spin–orbit coupling, on the host's own cell, with a k-mesh of 3×3×3, and on the defect's closed shells, with the supercell's 84 sites and one k-point. A closed shell's quasiparticle gives the level with the atoms held, and our own code corrects that for the cell's size, taking its charge as a point. VASP's energy of the relaxation that follows is added where an electron leaves, and subtracted where one arrives. A level that takes several electrons at once is the mean of its steps. These levels weren't converged in the cell's size or checked against measurements, and a d or f level can depend strongly on the functional from which G₀W₀ starts.", "host's_gap_eV": 8.76, "levels": {"(+2/0)": {"r²SCAN's_level_as_percent_of_HSE06's_gap": 57, "G₀W₀'s_level_above_its_valence_band_eV": 4.87, "as_percent_of_its_gap": 56, "steps": [{"from_charge": 2, "to_charge": 1, "G₀W₀'s_level_with_the_atoms_held_eV": 6.91, "r²SCAN's_relaxation_energy_eV": 1.82, "change_in_a_larger_supercell_eV": 0.01}, {"from_charge": 0, "to_charge": 1, "G₀W₀'s_level_with_the_atoms_held_eV": 3.35, "r²SCAN's_relaxation_energy_eV": 1.34, "change_in_a_larger_supercell_eV": -0.05}]}, "(0/−2)": {"r²SCAN's_level_as_percent_of_HSE06's_gap": 87, "G₀W₀'s_level_above_its_valence_band_eV": 7.01, "as_percent_of_its_gap": 80, "steps": [{"from_charge": 0, "to_charge": -1, "G₀W₀'s_level_with_the_atoms_held_eV": 8.77, "r²SCAN's_relaxation_energy_eV": 1.58, "change_in_a_larger_supercell_eV": 0.03}, {"from_charge": -2, "to_charge": -1, "G₀W₀'s_level_with_the_atoms_held_eV": 5.47, "r²SCAN's_relaxation_energy_eV": 1.32, "change_in_a_larger_supercell_eV": 0.01}]}, "(−2/−3)": {"r²SCAN's_level_as_percent_of_HSE06's_gap": 96, "G₀W₀'s_level_above_its_valence_band_eV": 7.75, "as_percent_of_its_gap": 88, "steps": [{"from_charge": -2, "to_charge": -3, "G₀W₀'s_level_with_the_atoms_held_eV": 9.42, "r²SCAN's_relaxation_energy_eV": 1.28, "change_in_a_larger_supercell_eV": -0.39}]}, "(−3/−4)": {"r²SCAN's_level_as_percent_of_HSE06's_gap": 98, "G₀W₀'s_level_above_its_valence_band_eV": 7.82, "as_percent_of_its_gap": 89, "steps": [{"from_charge": -4, "to_charge": -3, "G₀W₀'s_level_with_the_atoms_held_eV": 6.97, "r²SCAN's_relaxation_energy_eV": 1.28, "change_in_a_larger_supercell_eV": -0.44}]}}}}, "HSE06": {"method": {"name": "HSE06 supercell at one k-point, with the atoms relaxed from where r²SCAN left them after a search in PBEsol, and corrected for its size, with r²SCAN's changes of energy in a larger supercell of 182 atoms", "program": "Our DFT code, after the semilocal runs in VASP 6.6.1, with our own scripts for the search, the relaxations and the size correction", "known_error": "As it's run here, against 18 measured levels of s and p elements on a site (13 in Si or Ge), this method was 0.08 eV off on average, or 9% of the gap (36% at worst), and mostly too high, where guessing mid-gap is 32% off. That passed our mark. The tests of the method as it's run here weren't blind: the calculation, and our rules for which values count, were refined after results on those cases had been seen, though nothing was fitted to them."}, "values": {"host_band_gap_eV": 7.18, "stable_charges": [2, 0, -2, -3, -4], "transition_levels": [{"charges": "+2/0", "above_valence_band_eV": 4.11, "below_conduction_band_eV": 3.07}, {"charges": "0/-2", "above_valence_band_eV": 6.1, "below_conduction_band_eV": 1.08}, {"charges": "-2/-3", "above_valence_band_eV": 6.76, "below_conduction_band_eV": 0.42}, {"charges": "-3/-4", "above_valence_band_eV": 6.87, "below_conduction_band_eV": 0.31}]}}, "DD-RSH-CAM": {"method": {"name": "DD-RSH-CAM supercell at one k-point, with the atoms relaxed from where r²SCAN left them after a search in PBEsol, and corrected for its size, with r²SCAN's changes of energy in a larger supercell of 182 atoms", "program": "Our DFT code, after the semilocal runs in VASP 6.6.1, with our own scripts for the search, the relaxations and the size correction", "known_error": "As it's run here, against 16 measured levels of s and p elements on a site (13 in Si or Ge), this method was 0.10 eV off on average, or 10% of the gap (42% at worst), and mostly too high, where guessing mid-gap is 31% off. That passed our mark. It gave no value for 2 more. The tests of the method as it's run here weren't blind: the calculation, and our rules for which values count, were refined after results on those cases had been seen, though nothing was fitted to them."}, "values": {"host_band_gap_eV": 9.23, "stable_charges": [2, 0, -2, -3, -4], "transition_levels": [{"charges": "+2/0", "above_valence_band_eV": 5.81, "below_conduction_band_eV": 3.43}, {"charges": "0/-2", "above_valence_band_eV": 7.48, "below_conduction_band_eV": 1.76}, {"charges": "-2/-3", "above_valence_band_eV": 8.16, "below_conduction_band_eV": 1.07}, {"charges": "-3/-4", "above_valence_band_eV": 8.28, "below_conduction_band_eV": 0.96}]}}}, "agreement": "The functionals r²SCAN, HSE06 and DD-RSH-CAM agree that this defect can turn positive (a donor level) or negative (an acceptor level), and that it is stable at a charge of +2, 0, −2, −3 and −4. A level counts here however deep it is, and needn't dope the crystal. Of the levels that can be compared, (−2/−3) differs most: r²SCAN, HSE06 and DD-RSH-CAM put it 96%, 94% and 88% of the way up their gaps, and differ by 8% of the gap. These results aren't independent: the hybrids start from r²SCAN's structures and spins, or from each other's, and try no other charge, and r²SCAN takes HSE06's band edges.", "formation_energy_from_the_elements_in_mid_gap": {"about": "The guest comes from its element at 0 K, and any atom that it replaces returns to its own, so no compound limits their chemical potentials. The Fermi level is in the middle of HSE06's gap, and each method has its own lowest charge there. The elements have r²SCAN's structures and magnetic orders in each method, but for weak moments and moves worth under 0.05 eV, and any change that r²SCAN found in a larger supercell is added in each. Unless it's noted otherwise, the r²SCAN and rev-vdW-DF2 values are VASP's, shifted by our DFT code's difference from it on single points in r²SCAN. The HSE06 value comes from the same code and supercells as its levels, with no dispersion forces. The rev-vdW-DF2 value comes from single points in VASP on r²SCAN's structures and spins, at each charge within 0.5 eV of the lowest in r²SCAN. HSE06's and rev-vdW-DF2's formation energies haven't been checked against measurements.", "r²SCAN": {"program": "VASP, shifted towards our DFT code", "charge": 2, "energy_eV": 7.1}, "HSE06": {"program": "our DFT code", "charge": 2, "energy_eV": 7.14, "by_charge_with_fermi_level_at_valence_band_top_eV": {"+2": -0.04, "0": 8.18, "−2": 20.39, "−3": 27.15, "−4": 34.02}}, "rev-vdW-DF2": {"program": "VASP, shifted towards our DFT code", "charge": 2, "energy_eV": 7.28}, "agreement": {"on_the_sign": "they agree", "spread_eV": 0.18, "spread_as_percent_of_the_mean_size": 3}}, "explaining_quantities": {"about": "These are for the first supercell, and the charges that came out stable, except those whose energy is only an estimate. Each functional relaxes from the last one's structure, and stops once it's predicted to gain under 8 meV more (16 in r²SCAN, after its first step), so distances may be a few hundredths of an Å off its own minimum, or still the last one's. One k-point can split bonds that should be equal, by as much as 6% for a soft centre in a narrow gap, and so a splitting of that size doesn't show a real distortion. A guest's move off its site may be false too. Orbitals are Kohn–Sham ones at the supercell's one k-point, which misses the band edges, and count from that functional's own valence-band top with no correction for the cell's charge, so they aren't transition levels. The nearest atoms needn't all be bonded.", "host_band_edges_on_r²SCAN's_structure_with_the_mean_potentials_aligned": {"r²SCAN": {"valence_band_top_eV": 0.0, "conduction_band_bottom_eV": 6.2}, "HSE06": {"valence_band_top_eV": -0.86, "conduction_band_bottom_eV": 6.32}}, "host_static_permittivity_in_r²SCAN_principal_values": [8.0, 8.0, 8.0], "r²SCAN": {"moments_and_shares": "within VASP's atomic spheres", "nearest_atoms_of_the_replaced_atom_Å": {"O": [1.92, 1.92, 1.92, 1.92, 1.92, 1.92]}, "by_charge": {"+2": {"nearest_atoms_Å": {"O": [1.96, 1.96, 1.96, 1.96, 1.97, 1.97]}, "guest_off_its_site_Å": 0.0, "largest_move_of_a_host_atom_Å": 0.11, "the_cell's_moment_μB": 0, "highest_filled_orbital": {"eV": -0.13, "percent_on_the_guest": 0}, "lowest_empty_orbital": {"eV": 4.99, "percent_on_the_guest": 37}}, "0": {"no_atom_moved_in_this_functional": true, "nearest_atoms_Å": {"O": [2.2, 2.21, 2.21, 2.21, 2.21, 2.22]}, "guest_off_its_site_Å": 0.01, "largest_move_of_a_host_atom_Å": 0.33, "the_cell's_moment_μB": 0, "highest_filled_orbital": {"eV": 2.86, "percent_on_the_guest": 31}, "lowest_empty_orbital": {"eV": 6.22, "percent_on_the_guest": 40}}, "-2": {"nearest_atoms_Å": {"O": [2.24, 2.24, 2.24, 2.25, 2.81, 2.83]}, "guest_off_its_site_Å": 0.01, "largest_move_of_a_host_atom_Å": 0.95, "the_cell's_moment_μB": 0, "highest_filled_orbital": {"eV": 4.04, "percent_on_the_guest": 48}, "lowest_empty_orbital": {"eV": 5.98, "percent_on_the_guest": 38}}, "-3": {"nearest_atoms_Å": {"O": [2.35, 2.36, 2.39, 2.4, 2.81, 2.81]}, "guest_off_its_site_Å": 0.06, "largest_move_of_a_host_atom_Å": 0.95, "the_cell's_moment_μB": 1, "moment_on_the_guest_μB": 0.22, "highest_filled_orbital": {"eV": 4.74, "percent_on_the_guest": 38}, "lowest_empty_orbital": {"eV": 5.87, "percent_on_the_guest": 38}}, "-4": {"nearest_atoms_Å": {"O": [2.28, 2.36, 2.73, 2.75, 2.8, 2.82]}, "guest_off_its_site_Å": 0.07, "largest_move_of_a_host_atom_Å": 0.95, "the_cell's_moment_μB": 0, "highest_filled_orbital": {"eV": 4.5, "percent_on_the_guest": 42}, "lowest_empty_orbital": {"eV": 6.9, "percent_on_the_guest": 28}}}}, "HSE06": {"moments_and_shares": "Hirshfeld's and Voronoi's, in our DFT code", "nearest_atoms_of_the_replaced_atom_Å": {"O": [1.92, 1.92, 1.92, 1.92, 1.92, 1.92]}, "by_charge": {"+2": {"no_atom_moved_in_this_functional": true, "nearest_atoms_Å": {"O": [1.96, 1.96, 1.96, 1.96, 1.97, 1.97]}, "guest_off_its_site_Å": 0.0, "largest_move_of_a_host_atom_Å": 0.11, "the_cell's_moment_μB": 0, "highest_filled_orbital": {"eV": -0.15, "percent_on_the_guest": 0}, "lowest_empty_orbital": {"eV": 6.23, "percent_on_the_guest": 27}}, "0": {"nearest_atoms_Å": {"O": [2.19, 2.2, 2.2, 2.21, 2.21, 2.22]}, "guest_off_its_site_Å": 0.01, "largest_move_of_a_host_atom_Å": 0.33, "the_cell's_moment_μB": 0, "highest_filled_orbital": {"eV": 3.26, "percent_on_the_guest": 28}, "lowest_empty_orbital": {"eV": 7.3, "percent_on_the_guest": 30}}, "-2": {"nearest_atoms_Å": {"O": [2.24, 2.24, 2.24, 2.25, 2.81, 2.83]}, "guest_off_its_site_Å": 0.01, "largest_move_of_a_host_atom_Å": 0.95, "the_cell's_moment_μB": 0, "highest_filled_orbital": {"eV": 4.39, "percent_on_the_guest": 44}, "lowest_empty_orbital": {"eV": 7.04, "percent_on_the_guest": 31}}, "-3": {"nearest_atoms_Å": {"O": [2.34, 2.34, 2.39, 2.39, 2.8, 2.81]}, "guest_off_its_site_Å": 0.07, "largest_move_of_a_host_atom_Å": 0.94, "the_cell's_moment_μB": 1, "moment_on_the_guest_μB": 0.4, "highest_filled_orbital": {"eV": 5.23, "percent_on_the_guest": 36}, "lowest_empty_orbital": {"eV": 6.87, "percent_on_the_guest": 33}}, "-4": {"nearest_atoms_Å": {"O": [2.27, 2.34, 2.73, 2.74, 2.8, 2.81]}, "guest_off_its_site_Å": 0.06, "largest_move_of_a_host_atom_Å": 0.94, "the_cell's_moment_μB": 0, "highest_filled_orbital": {"eV": 4.9, "percent_on_the_guest": 39}, "lowest_empty_orbital": {"eV": 7.9, "percent_on_the_guest": 17}}}}, "DD-RSH-CAM": {"moments_and_shares": "Hirshfeld's and Voronoi's, in our DFT code", "nearest_atoms_of_the_replaced_atom_Å": {"O": [1.91, 1.91, 1.91, 1.91, 1.91, 1.91]}, "by_charge": {"+2": {"nearest_atoms_Å": {"O": [1.95, 1.95, 1.95, 1.95, 1.95, 1.95]}, "guest_off_its_site_Å": 0.0, "largest_move_of_a_host_atom_Å": 0.11, "the_cell's_moment_μB": 0, "highest_filled_orbital": {"eV": -0.16, "percent_on_the_guest": 0}, "lowest_empty_orbital": {"eV": 8.85, "percent_on_the_guest": 22}}, "0": {"nearest_atoms_Å": {"O": [2.19, 2.19, 2.2, 2.2, 2.2, 2.22]}, "guest_off_its_site_Å": 0.01, "largest_move_of_a_host_atom_Å": 0.33, "the_cell's_moment_μB": 0, "highest_filled_orbital": {"eV": 3.87, "percent_on_the_guest": 30}, "lowest_empty_orbital": {"eV": 9.44, "percent_on_the_guest": 30}}, "-2": {"nearest_atoms_Å": {"O": [2.24, 2.24, 2.24, 2.24, 2.82, 2.84]}, "guest_off_its_site_Å": 0.01, "largest_move_of_a_host_atom_Å": 0.96, "the_cell's_moment_μB": 0, "highest_filled_orbital": {"eV": 4.93, "percent_on_the_guest": 46}, "lowest_empty_orbital": {"eV": 9.1, "percent_on_the_guest": 31}}, "-3": {"nearest_atoms_Å": {"O": [2.32, 2.33, 2.4, 2.41, 2.81, 2.82]}, "guest_off_its_site_Å": 0.1, "largest_move_of_a_host_atom_Å": 0.95, "the_cell's_moment_μB": 1, "moment_on_the_guest_μB": 0.41, "highest_filled_orbital": {"eV": 5.78, "percent_on_the_guest": 38}, "lowest_empty_orbital": {"eV": 8.98, "percent_on_the_guest": 33}}, "-4": {"nearest_atoms_Å": {"O": [2.26, 2.35, 2.72, 2.75, 2.8, 2.83]}, "guest_off_its_site_Å": 0.07, "largest_move_of_a_host_atom_Å": 0.95, "the_cell's_moment_μB": 0, "highest_filled_orbital": {"eV": 5.51, "percent_on_the_guest": 42}, "lowest_empty_orbital": {"eV": 10.05, "percent_on_the_guest": 15}}}}}, "structure": {"host": {"relaxed_in": "r²SCAN", "relaxed_by": "our DFT code", "origin_choice": 2, "cell": {"a": 8.085}, "sites": [["Mg", "8a", 0.125, 0.125, 0.125], ["Al", "16d", 0.5, 0.5, 0.5], ["O", "32e", 0.2636, 0.2636, 0.2636]], "starting_structure": "a measured one from the Crystallography Open Database"}, "defect_in_r²SCAN": {"supercell_vectors_Å": [[-8.085, -4.042, 4.042], [-4.042, 4.042, 8.085], [-4.042, 8.085, -4.042]], "the_16_nearest_atoms_from_the_guest_by_charge_Å": {"+2": [["O", 1.96, 0.11, 0.11], ["O", -0.11, -0.11, -1.96], ["O", 0.11, 0.11, 1.96], ["O", -0.11, -1.96, -0.11], ["O", -1.96, -0.11, -0.11], ["O", 0.11, 1.96, 0.12], ["Al", -2.1, -0.01, -2.09], ["Al", 2.09, 0.01, 2.1], ["Al", -0.02, -2.1, -2.1], ["Al", -2.1, -2.1, -0.02], ["Al", 2.1, 2.1, 0.02], ["Al", 0.02, 2.1, 2.1], ["O", -1.91, -1.9, -1.9], ["O", 1.9, 1.9, 1.91], ["Mg", 1.05, -3.08, 1.05], ["Mg", -1.05, 3.08, -1.05]], "0": [["O", 2.19, 0.2, 0.21], ["O", -0.2, -0.22, -2.19], ["O", 0.21, 0.2, 2.19], ["O", -2.19, -0.22, -0.2], ["O", -0.21, -2.19, -0.2], ["O", 0.22, 2.2, 0.22], ["Al", -2.1, -0.07, -2.09], ["Al", 2.1, 0.05, 2.11], ["Al", 2.12, 2.1, 0.07], ["Al", -0.05, -2.11, -2.11], ["Al", 0.06, 2.1, 2.12], ["Al", -2.11, -2.11, -0.05], ["Mg", 1.02, 1.02, -3.05], ["Mg", -1.02, 3.06, -1.01], ["Mg", -3.05, 1.02, 1.02], ["Mg", 3.06, -1.04, -1.01]], "-2": [["O", -0.23, -0.36, -2.2], ["O", -2.2, -0.37, -0.25], ["O", 2.2, 0.38, 0.23], ["O", 0.25, 0.38, 2.2], ["O", -0.4, -2.75, -0.42], ["O", 0.43, 2.77, 0.41], ["Al", -2.09, -0.15, -2.11], ["Al", 2.11, 0.15, 2.1], ["Al", -2.13, -2.22, -0.11], ["Al", -0.09, -2.22, -2.14], ["Al", 0.12, 2.23, 2.14], ["Al", 2.15, 2.23, 0.1], ["Mg", -0.93, 2.94, -0.94], ["Mg", 0.95, -2.94, 0.94], ["Mg", -0.92, -1.0, 2.94], ["Mg", -2.94, 1.01, 0.93]], "-3": [["O", -2.28, -0.42, -0.38], ["O", 0.39, 0.42, 2.29], ["O", -0.29, -0.41, -2.34], ["O", 2.34, 0.4, 0.3], ["O", 0.47, 2.75, 0.38], ["O", -0.37, -2.75, -0.46], ["Al", -2.09, -0.19, -2.18], ["Al", 2.18, 0.18, 2.1], ["Al", -2.11, -2.23, -0.16], ["Al", 0.17, 2.23, 2.12], ["Mg", -2.82, 0.97, 0.87], ["Mg", -0.86, -0.98, 2.83], ["Al", -0.08, -2.22, -2.19], ["Al", 2.2, 2.22, 0.09], ["Mg", -0.89, 2.9, -0.97], ["Mg", 0.98, -2.91, 0.9]], "-4": [["O", 2.2, 0.44, 0.43], ["O", -2.29, -0.4, -0.35], ["O", -0.49, -0.46, -2.65], ["O", 0.36, 0.48, 2.68], ["O", -0.48, -2.73, -0.39], ["O", 0.37, 2.76, 0.45], ["Mg", 2.76, -0.94, -0.87], ["Mg", 0.81, 0.96, -2.77], ["Al", 2.07, 0.21, 2.22], ["Al", -0.16, -2.19, -2.14], ["Al", -2.19, -0.17, -2.15], ["Al", 2.11, 2.25, 0.17], ["Al", 0.06, 2.21, 2.2], ["Al", -2.21, -2.21, -0.11], ["Mg", -0.91, -0.94, 2.85], ["Mg", 0.87, -2.88, 0.97]]}}}, "notes": {"on all the methods": ["Charges from +2 to −4 were calculated, in a supercell of 84 atoms whose images lie 9.9 Å apart. There, at one mean-value k-point, away from Γ, VASP relaxed 80 defect structures with PBEsol, and then, with r²SCAN, the best at each charge that the defect held. A relaxation stops, often at its first step in the second functional, once it is predicted to gain under 4 meV more in the first or 8 meV in the second (16 after its first step), and that gain is counted. One that runs out of steps may have up to 50 meV left. The size correction (after Kumagai and Oba) uses a static permittivity of 8.0. Of the structures in PBEsol, 44 began from random distortions, at charges of +2, +1, 0, −1, −2, −3 and −4. Where PBEsol left other forms near the best there, the lowest few were relaxed in r²SCAN too. Last, eight in PBEsol began from the best structure of a nearby charge. That stage found no clearly lower state that is counted. Since the first supercell's size can decide between close structures, three more of them, at charges of −3 and −4, were relaxed in r²SCAN in a larger one too. No clearly lower state came of that.", "Only the nearest neighbours are listed, so longer bonds may be left out.", "Every value leaves out spin–orbit coupling, which in r²SCAN hardly changes the host's gap.", "The host was relaxed with its symmetry kept. On a coarser k-mesh that both codes took, VASP's gap with the supercell's PAW files differs from our DFT code's in HSE06 by −0.018 eV (−0.3%), and in DD-RSH-CAM by −0.079 eV (−0.9%). The conduction-band bottom is set by our DFT code's gap, so depths below it from VASP's cells would change by as much against VASP's own.", "DD-RSH-CAM's share of exact exchange comes from the electronic permittivity in r²SCAN, and wasn't made self-consistent. Fitted to the screening in the random-phase approximation on r²SCAN's bands, its inverse range is 1.50 Å⁻¹.", "The search can still miss a lower structure. In 91 settled defects of a random sample, twelve further random starting structures at each charge that they held lowered the least energy at some Fermi level by over 0.1 eV in 11, in r²SCAN's first supercell. The median of those falls was 0.4 eV (17% of the gap), and the largest 1.9 eV. Counting unstable charges too, 27 of 424 states fell by over 0.1 eV. This record's values include no such further random structures.", "To scale any error here, 0.1 eV is 1.4% of this crystal's gap in HSE06. The tests and other runs of ours that the methods' notes cite mostly used earlier builds of the programs."], "on r²SCAN": ["Aligned by the mean electrostatic potential, HSE06's valence-band top lies 0.86 eV below r²SCAN's, and its conduction-band bottom 0.11 eV above r²SCAN's, whose gap is 6.20 eV with the supercell's settings. Unless it is said below, a deep level stays put while those edges move, so its depth changes by that edge's shift.", "With r²SCAN, VASP also relaxed the states that are stable or nearly so in a larger supercell, of 182 atoms whose images lie 12.8 Å apart, and corrected them likewise. That changed their energies by −0.12 eV at +2, −0.11 eV at +1, −0.16 eV at 0, −0.13 eV at −1, −0.12 eV at −2, −0.52 eV at −3 and −0.95 eV at −4. The results include those changes, while the structures and the relaxation that follows a capture are the first cell's. Any other charge takes the change of the nearest one that was repeated. Counting from the valence-band top, the first cell alone gave (+2/0) at 4.11 eV; (0/−2) at 6.21 eV. A still larger cell might move (−2/−3), (−3/−4) and the formation energy by up to as much again, either way.", "The level (+2/0) takes more than one electron at once (negative U), and there the charge +1 lies 0.14 eV higher. The level (0/−2) takes more than one electron at once (negative U), and there the charge −1 lies 0.13 eV higher.", "At a charge of +2, it has 6 O at 1.97 Å, where Al had 6 O at 1.92 Å. At a charge of 0, it has 6 O at 2.21 Å, where Al had 6 O at 1.92 Å. At a charge of −2, it has 4 O at 2.24 Å, where Al had 6 O at 1.92 Å (of which 2 O are now 2.82 Å away), and 2 O atoms have moved 0.9 to 1.0 Å away from the defect's site. At a charge of −3, with one unpaired electron and 38% of the atoms' spin on one Sb, it has 6 O at 2.35 to 2.81 Å, where Al had 6 O at 1.92 Å, and 2 O atoms have moved 0.9 Å away from the defect's site. At a charge of −4, it has 4 O at 2.28 to 2.75 Å, where Al had 6 O at 1.92 Å (of which 2 O are now 2.81 Å away), and 4 O atoms have moved 0.9 Å away from the defect's site.", "At a charge of 0 the defect can capture a hole from the valence-band top, which frees 3.96 eV. The atoms then move, by 1.5 amu^½ Å in mass-weighted distance, and give 1.35 eV to phonons, so the emission peaks at 2.61 eV. Of that relaxation, 0.45 eV is the correction for the cell's size, mostly for the ions' polarisation beyond it. The motion and its forces are only those within the cell. By the forces that set off that motion, the phonons' mean energy is 69 meV, and so the Huang–Rhys factor is 19. That makes the band 0.72 eV wide at half its height in the cold, and 0.77 eV at 300 K. The two states' parabolas cross 1.3 eV up, which is the classical barrier to capture without light. Any error in HSE06's gap passes into these energies. This capture is at the level (+1/0), 3.96 eV above the valence-band top and 3.22 eV below the conduction-band bottom. That isn't among the levels above, since the state at a charge of +1 misses being stable by 0.14 eV where it comes nearest. In that state, with one unpaired electron and 31% of the atoms' spin on one Sb, it has 6 O at 2.10 Å, where Al had 6 O at 1.92 Å. Stiff modes rule the phonons' mean energy, so the Huang–Rhys factor is a lower bound. The hole is taken from its band's edge, though by this method it first traps itself in this crystal, by 0.67 eV, which would lower the zero-phonon line by as much. In our tests of an earlier version of this method in GaN, emission peaks were 0.15 to 0.9 eV too low, or 4 to 26% of its gap.", "That near the conduction-band bottom, and at so high a charge, (−2/−3) and (−3/−4) may not lie in the gap at all, given the error of the correction for the cell's size.", "O₂ is taken as no richer than at 1000 K and 1 bar, and all else is at 0 K. With the Fermi level less than 2.39 eV above the valence-band top its energy is below zero, so it would form until it had pushed the Fermi level back.", "The size correction reaches 3.1 eV in the first supercell, so the energy at a charge of +2, −3 and −4 is less sure. The charge −3 is stable by only 0.06 eV, which is within this method's error, so it may not be stable at all. HSE06 often makes so wide a gap too narrow, by a few tenths of an eV or, in the widest, by over 2 eV, so levels may lie further from one edge or both than is given, and one just inside the true gap may be missed. The edges' error also passes into the formation energies of charged states, and of those with a shallow or localised carrier.", "The chemical potentials rest on energies at 0 K in r²SCAN, by our DFT code, of the elements, the host and any competing phases, each relaxed within its symmetry and searched for lower magnetic states in small cells. Those phases were picked from lists of known and predicted crystals by earlier calculations and learned potentials' estimates, so one may have been missed. Unmeasured cells that seem to be only the host with a little of the guest weren't counted.", "The formation energy depends only on the difference between the two chemical potentials, and other pairs may give the same."], "on HSE06": ["Our DFT code then relaxed the perfect cell and seven of the defect's structures in HSE06, on the same lattice. The perfect cell's atoms hardly moved. The valence-band top and the gap of 7.18 eV are HSE06's by our DFT code for the crystal's own cell, whose atoms were relaxed likewise, but on a k-mesh and with its symmetry kept. That hardly changed the gap.", "At each structure's end our DFT code searched for a lower electronic state, with the net spin free. The atoms were held in that search, so it can miss a state that is lower only once they have moved. For the states that count it found none more than 0.03 eV lower.", "With r²SCAN, VASP also relaxed the states that are stable or nearly so in a larger supercell, of 182 atoms whose images lie 12.8 Å apart, and corrected them likewise. That changed their energies by −0.12 eV at +2, −0.11 eV at +1, −0.16 eV at 0, −0.13 eV at −1, −0.12 eV at −2, −0.52 eV at −3 and −0.95 eV at −4. HSE06 wasn't run in that cell, and its energies at those charges are given the same changes. A still larger cell might move a level by up to as much again, either way. Any other charge takes the change of the nearest one that was repeated.", "As the Fermi level rises through the gap, the defect's charge goes from +2 to 0, then −2, then −3, then −4. (+2/0) lies 4.11 eV above the valence-band top and 3.07 eV below the conduction-band bottom. It takes more than one electron at once (negative U), and there the charge +1 lies 0.22 eV higher. (0/−2) lies 6.10 eV above the valence-band top and 1.08 eV below the conduction-band bottom. It takes more than one electron at once (negative U), and there the charge −1 lies 0.17 eV higher. (−2/−3) lies 6.76 eV above the valence-band top and 0.42 eV below the conduction-band bottom. (−3/−4) lies 6.87 eV above the valence-band top and 0.31 eV below the conduction-band bottom.", "Counting from the valence-band top, the study from r²SCAN's energies, in the same gap, has (+2/0) at 4.09 eV; (0/−2) at 6.23 eV; (−2/−3) at 6.91 eV; (−3/−4) at 7.03 eV.", "At a charge of +2, it has 6 O at 1.97 Å, where Al had 6 O at 1.92 Å. At a charge of 0, it has 6 O at 2.19 to 2.22 Å, where Al had 6 O at 1.92 Å. At a charge of −2, it has 4 O at 2.24 Å, where Al had 6 O at 1.92 Å (of which 2 O are now 2.82 Å away), and 2 O atoms have moved 0.9 Å away from the defect's site. At a charge of −3, with one unpaired electron and 40% of the atoms' spin on one Sb, it has 6 O at 2.34 to 2.81 Å, where Al had 6 O at 1.92 Å, and 2 O atoms have moved 0.9 Å away from the defect's site. At a charge of −4, it has 4 O at 2.27 to 2.74 Å, where Al had 6 O at 1.92 Å (of which 2 O are now 2.80 Å away), and 4 O atoms have moved 0.9 Å away from the defect's site.", "The defect's own relaxation in HSE06 gained 0.00 eV at +2, 0.01 eV at +1, 0.00 eV at 0, 0.01 eV at −1, 0.01 eV at −2, 0.01 eV at −3 and 0.01 eV at −4.", "The following capture's numbers are only for information, and aren't settled, since one of its two states isn't counted as stable. At a charge of 0 the defect can capture a hole from the valence-band top, which frees 3.89 eV. The atoms then move, by 1.6 amu^½ Å in mass-weighted distance, and give 1.38 eV to phonons, so the emission peaks at 2.51 eV. Of that relaxation, 0.45 eV is the correction for the cell's size, mostly for the ions' polarisation beyond it. The motion and its forces are only those within the cell. By the forces that set off that motion, the phonons' mean energy is 69 meV, and so the Huang–Rhys factor is 20. That makes the band 0.73 eV wide at half its height in the cold, and 0.78 eV at 300 K. The two states' parabolas cross 1.1 eV up, which is the classical barrier to capture without light. Any error in HSE06's gap passes into these energies. This capture is at the level (+1/0), 3.89 eV above the valence-band top and 3.29 eV below the conduction-band bottom. That isn't among the levels above, since the state at a charge of +1 misses being stable by 0.22 eV where it comes nearest. In that state, with one unpaired electron, it has 6 O at 2.09 Å, where Al had 6 O at 1.92 Å.", "The charge −3 is stable by only 0.06 eV, which is within this method's error, so it may not be stable at all. HSE06 often makes so wide a gap too narrow, by a few tenths of an eV or, in the widest, by over 2 eV, so levels may lie further from one edge or both than is given, and one just inside the true gap may be missed."], "on DD-RSH-CAM": ["Our DFT code then relaxed the perfect cell and seven of the defect's structures in DD-RSH-CAM, on the same lattice. The perfect cell's atoms moved by up to 0.01 Å, which gained 0.05 eV, and the defect's structures were given the same moves beforehand. The valence-band top and the gap of 9.24 eV are DD-RSH-CAM's by our DFT code for the crystal's own cell, whose atoms were relaxed likewise, but on a k-mesh and with its symmetry kept. That narrowed the gap by 0.02 eV. DD-RSH-CAM's share of exact exchange falls from 100% at short range to 34% at long range, which is the inverse of the crystal's electronic permittivity, and is half way between at 0.3 Å.", "At each structure's end our DFT code searched for a lower electronic state, with the net spin free. The atoms were held in that search, so it can miss a state that is lower only once they have moved. For the states that count it found none more than 0.03 eV lower.", "With r²SCAN, VASP also relaxed the states that are stable or nearly so in a larger supercell, of 182 atoms whose images lie 12.8 Å apart, and corrected them likewise. That changed their energies by −0.12 eV at +2, −0.11 eV at +1, −0.16 eV at 0, −0.13 eV at −1, −0.12 eV at −2, −0.52 eV at −3 and −0.95 eV at −4. DD-RSH-CAM wasn't run in that cell, and its energies at those charges are given the same changes. A still larger cell might move a level by up to as much again, either way. Any other charge takes the change of the nearest one that was repeated.", "As the Fermi level rises through the gap, the defect's charge goes from +2 to 0, then −2, then −3, then −4. (+2/0) lies 5.81 eV above the valence-band top and 3.43 eV below the conduction-band bottom. It takes more than one electron at once (negative U), and there the charge +1 lies 0.30 eV higher. (0/−2) lies 7.48 eV above the valence-band top and 1.76 eV below the conduction-band bottom. It takes more than one electron at once (negative U), and there the charge −1 lies 0.15 eV higher. (−2/−3) lies 8.16 eV above the valence-band top and 1.07 eV below the conduction-band bottom. (−3/−4) lies 8.28 eV above the valence-band top and 0.96 eV below the conduction-band bottom.", "Counting from the valence-band top, the study from r²SCAN's energies, in HSE06's gap of 7.2 eV, has (+2/0) at 4.09 eV; (0/−2) at 6.23 eV; (−2/−3) at 6.91 eV; (−3/−4) at 7.03 eV. That puts (+2/0) 3.09 eV, (0/−2) 0.95 eV, (−2/−3) 0.27 eV and (−3/−4) 0.15 eV below HSE06's conduction-band bottom.", "At a charge of +2, it has 6 O at 1.95 Å, where Al had 6 O at 1.91 Å. At a charge of 0, it has 6 O at 2.20 Å, where Al had 6 O at 1.91 Å. At a charge of −2, it has 4 O at 2.24 Å, where Al had 6 O at 1.91 Å (of which 2 O are now 2.83 Å away), and 2 O atoms have moved 1.0 Å away from the defect's site. At a charge of −3, with one unpaired electron and 41% of the atoms' spin on one Sb, it has 6 O at 2.32 to 2.82 Å, where Al had 6 O at 1.91 Å, and 2 O atoms have moved 0.9 Å away from the defect's site. At a charge of −4, it has 4 O at 2.26 to 2.75 Å, where Al had 6 O at 1.91 Å (of which 2 O are now 2.80 to 2.83 Å away), and 4 O atoms have moved 0.9 to 1.0 Å away from the defect's site.", "The defect's own relaxation in DD-RSH-CAM gained 0.02 eV at +2, 0.03 eV at +1, 0.02 eV at 0, 0.03 eV at −1, 0.02 eV at −2, 0.03 eV at −3 and 0.03 eV at −4.", "The following capture's numbers are only for information, and aren't settled, since one of its two states isn't counted as stable. At a charge of 0 the defect can capture a hole from the valence-band top, which frees 5.50 eV. The atoms then move, by 1.7 amu^½ Å in mass-weighted distance, and give 1.56 eV to phonons, so the emission peaks at 3.94 eV. Of that relaxation, 0.47 eV is the correction for the cell's size, mostly for the ions' polarisation beyond it. The motion and its forces are only those within the cell. By the forces that set off that motion, the phonons' mean energy is 71 meV, and so the Huang–Rhys factor is 22. That makes the band 0.78 eV wide at half its height in the cold, and 0.83 eV at 300 K. The two states' parabolas cross 2.5 eV up, which is the classical barrier to capture without light. Any error in DD-RSH-CAM's gap passes into these energies. This capture is at the level (+1/0), 5.50 eV above the valence-band top and 3.73 eV below the conduction-band bottom. That isn't among the levels above, since the state at a charge of +1 misses being stable by 0.30 eV where it comes nearest. In that state, with one unpaired electron, it has 6 O at 2.08 Å, where Al had 6 O at 1.91 Å.", "The charge −3 is stable by only 0.06 eV, which is within this method's error, so it may not be stable at all. In our tests on oxides of Zn, Cd or main-group metals, DD-RSH-CAM's gap was usually wider than the measured one, in nine of them by 0.7 eV on average. So this gap may be too wide, and levels may lie nearer one edge or both than is given."]}, "run_times": ["HSE06 single point, with a search for lower states, in our DFT code, 2 runs (84 atoms): 163 to 242 s each on 8 vCPUs (AMD EPYC).", "HSE06 relaxation, with a search for lower states, in our DFT code, 8 runs (84 atoms): 75 to 399 s each on 8 vCPUs (AMD EPYC).", "HSE06 band edges of the host in our DFT code (14 atoms): 12 s on 16 vCPUs (AMD EPYC).", "HSE06 relaxation of the host's own cell in our DFT code (14 atoms): 20 s on 8 vCPUs (AMD EPYC).", "HSE06 band edges of the host in our DFT code (14 atoms): 80 s on 8 vCPUs (Intel Xeon).", "DD-RSH-CAM single point, with a search for lower states, in our DFT code, 2 runs (84 atoms): 335 to 398 s each on 8 vCPUs (AMD EPYC).", "DD-RSH-CAM relaxation, with a search for lower states, in our DFT code, 8 runs (84 atoms): 305 to 2,651 s each on 8 vCPUs (AMD EPYC, Intel Xeon).", "DD-RSH-CAM band edges of the host in our DFT code (14 atoms): 18 s on 16 vCPUs (AMD EPYC).", "DD-RSH-CAM relaxation of the host's own cell in our DFT code (14 atoms): 108 s on 8 vCPUs (Intel Xeon).", "DD-RSH-CAM band edges of the host in our DFT code (14 atoms): 52 s on 8 vCPUs (AMD EPYC).", "HSE06 single point of a reference in our DFT code, 2 runs (1 to 2 atoms): 11 to 36 s each on 8 vCPUs (AMD EPYC).", "r²SCAN single point, with a search for lower states, in our DFT code, 6 runs (84 atoms): 34 to 171 s each on 8 vCPUs (AMD EPYC, Intel Xeon).", "r²SCAN single point of a reference in our DFT code, 2 runs (1 to 2 atoms): 3 to 5 s each on 8 vCPUs (AMD EPYC).", "G₀W₀ of the host in our DFT code (14 atoms): 7 s on 16 vCPUs (AMD EPYC).", "G₀W₀ of a doped supercell in our DFT code, 4 runs (84 atoms): 40 to 229 s each on 16 vCPUs (AMD EPYC)."]}